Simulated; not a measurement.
{"formula": "Ni4IrCu3", "space_group": "P2/c", "property": "magnetocrystalline anisotropy and orbital moments", "method": {"name": "r²SCAN with spin–orbit coupling, in the projected form, by second variation, summed by tetrahedra, without the spins' canting", "program": "dft", "known_error": "On 20 ferromagnetic metals in our tests, given their measured structures and orders, it had the measured easy direction for 16 and the anisotropy constant within a factor of two for 10, but another order can reverse its sign. r²SCAN has no unique form for spins that can tilt. On 60 random magnets with small cells, in the DFT code but with smearing, older PAW data and coarser k-meshes, the spin–orbit part in its multicollinear form, which we trust less, differed from the projected form's by a median of 21%, and had the other sign for 6."}, "notes": ["The anisotropy field is 2K/M, the magnetic hardness is √(K/μ₀M²), and the bound on the energy product is for a coercivity as large as that field.", "With so heavy an element, second variation can be a third off a self-consistent result.", "The anisotropy is for 0 K, and includes the dipolar energy. We haven't tested the orbital moments against measurements.", "An element's sites are numbered as they come in the structure.", "The remaining notes are on the crystal's structure and ground state.", "r²SCAN can give a metal moments that are too large, or that the real one lacks, and can choose the wrong order."], "structure": {"cell": {"a": 4.375, "b": 5.063, "c": 8.383, "beta": 100.18}, "sites": [["Ni", "2e", 0, 0.1303, 0.25], ["Ni", "2f", 0.5, 0.8803, 0.25], ["Ni", "4g", 0.2497, 0.118, 0.9969], ["Ir", "2e", 0, 0.6359, 0.25], ["Cu", "2f", 0.5, 0.3676, 0.25], ["Cu", "4g", 0.2542, 0.3728, 0.4996]], "relaxed_in": "r²SCAN", "starting_structure": "a calculated one from the Alexandria database"}, "values": {"anisotropy_constant_MJ_per_m3": 2.64, "anisotropy_energy_meV_per_magnetic_atom": 0.3, "easy_axis": "[3 0 −2]", "hard_axis": "b", "direction_is_clear_of_the_k_point_error": true, "anisotropy_field_T": 17, "magnetic_hardness_parameter": 4.71, "bound_on_the_energy_product_kJ_per_m3": 30, "spin_magnetisation_T": 0.39, "orbital_moments_μB": {"spins along [3 0 −2]": {"Ni1": 0.044, "Ni2": 0.046, "Ni3": 0.05, "Ir": 0.074}, "spins along [1 0 0.44]": {"Ni1": 0.024, "Ni2": 0.047, "Ni3": 0.053, "Ir": 0.086}}}, "ground_state": {"method": "r²SCAN", "program": "dft", "energy_above_hull_meV_per_atom": 69, "magnetic_order": "ferromagnetic"}, "notes_on_the_results": {"notes": ["Spin–orbit coupling is added to the collinear state by second variation. In r²SCAN the spin moments within atomic spheres are Ni1 0.62, Ni2 0.63, Ni3 0.73, Ir 0.44, Cu1 0.05, Cu2 0.03 μB. The magnetic atoms are taken to be those of Ni1, Ni2, Ni3 and Ir.", "The easiest direction is [3 0 −2]. Spins along [1 0 0.44] cost 0.301 meV per magnetic atom more, and along b, the hardest, 0.541. The barrier between the first two is K = 2.64 MJ/m³, to within about 0.43 from the k-points and how they are summed.", "In meV per magnetic atom, the energy along [1 0 0.44] less that along [3 0 −2] is made of +0.204 from spin–orbit coupling in second variation with smearing, +0.097 from removing the smearing and +0.000 from the dipolar fields between the atoms (without a sample's shape). Half the change in each element's spin–orbit energy is Ni +0.120, Ir +0.074, Cu −0.004. That splits what two elements cause together equally between them, and would add up to the first part if second order were exact.", "Orbital moments are means over a site's atoms, projected on orthogonalised (Löwdin) atomic orbitals, in second variation, and positive where parallel to the atom's spin.", "The dipolar part is summed over the spin density of the run without spin–orbit coupling. It leaves out each atom's field on itself, taking an atom to be all the points that lie nearest to it.", "In its projected form, r²SCAN sees the spin density only along the direction that is being tested, so a tilt of the spins away from that direction has no exchange field. Symmetry lets the spins cant when they lie along some of these directions. The projected form leaves out the energy of that canting, which can exceed the whole anisotropy, and reverse its sign.", "The finest k-mesh has 5,832 points. The directions' energies are summed on it by tetrahedra, which have no smearing but converge more slowly with the k-mesh. The density, the spin and orbital moments and the elements' shares have a Gaussian smearing of 0.1 eV. The PAW data and the cutoff, of 627 eV, are the defaults of the DFT code."]}, "run_times": {"this_property": ["r²SCAN single point (16 atoms, 216 k-points, spin-polarised): 1.8 min on 8 vCPUs (Intel Xeon).", "NumPy and SciPy, dipolar sum over the spin density: 10 s on 8 vCPUs (Intel Xeon).", "r²SCAN single point with force-theorem magnetic anisotropy, continued from the converged state, 2 runs (16 atoms, 216 k-points, spin-polarised): 11 min (1,728-point k-mesh for the non-self-consistent bands) and 32 min (5,832-point k-mesh for the non-self-consistent bands) on 8 vCPUs (Intel Xeon).", "Together these used 6.0 vCPU-hours."]}}